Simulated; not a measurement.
{"formula": "NdTa7O19", "space_group": "P-6c2", "property": "refractive index and optical absorption", "method": {"name": "r²SCAN by independent particles, moved to HSE06's gap, without excitons, local fields, phonons or spin–orbit coupling", "program": "our DFT code", "known_error": "We have no test with 4f electrons held in the core, and in our tests on 54 other crystals with direct gaps over 1.2 eV, it missed the refractive index measured below the gap by 3% on average."}, "notes": ["The 4f electrons of Nd are held in the core, so every transition from or to them is missing, and the real crystal can absorb light below these onsets.", "The onsets share the error of HSE06's gap. In our tests on 35 oxides of early transition metals to which it gave over 4 eV, HSE06's gap was always wider than the measured one, mostly an edge of absorption, by 1.0 eV on average.", "The remaining notes are on the crystal's structure and ground state.", "Nd is calculated as trivalent, with its 4f electrons held in the core, so their moment and levels are left out. Its PAW file is pslibrary's, regenerated with an added f projector that was set by agreement with VASP.", "The gap in r²SCAN is usually too narrow, but the 4f levels that are left out, above all Pr's and Tb's, can really lie inside a wide gap, and make the real one narrower still.", "With spin–orbit coupling a gap in r²SCAN is usually too narrow, so it needn't be nearer the real one than the gap without.", "The ground state's values with spin–orbit coupling are our DFT code's without it, plus the changes that VASP finds in r²SCAN, since our DFT code can't add it with our PAW files that hold 4f electrons in the core."], "caution": "Some of these results are doubtful; see the notes after them.", "structure": {"cell": {"a": 6.232, "c": 19.981}, "sites": [["Nd", "2a", 0, 0, 0], ["Ta", "2c", "1/3", "2/3", 0], ["Ta", "12l", 0.0266, 0.3345, 0.1561], ["O", "4g", 0, 0, 0.1319], ["O", "4h", "1/3", "2/3", 0.1677], ["O", "6k", 0.0431, 0.2896, 0.25], ["O", "12l", 0.0976, 0.3855, 0.057], ["O", "12l", 0.4205, 0.0874, 0.6536]], "relaxed_in": "r²SCAN", "starting_structure": "a measured one from the Crystallography Open Database"}, "values": {"refractive_index_at_long_wavelengths": 2.16, "electronic_permittivity": 4.65, "refractive_index_at_589_nm": 2.21, "refractive_index_at_589_nm_by_polarisation": {"across c": 2.19, "along c": 2.26}, "birefringence_at_long_wavelengths": 0.065, "birefringence_at_589_nm": 0.075, "abbe_number": 29, "onset_of_direct_absorption_at_1_per_μm_eV": 5.0, "onset_above_band_gap_eV": 0.23, "onset_of_direct_absorption_at_10_per_μm_eV": 5.27, "direct_absorption_at_589_nm_per_μm": 0, "efficiency_of_an_ideal_solar_cell_0.5_μm_thick_by_direct_absorption_percent": 0.0}, "ground_state": {"method": "r²SCAN", "program": "our DFT code", "energy_above_hull_meV_per_atom": 0, "magnetic_order_without_4f_moments": "none"}, "notes_on_the_results": {"notes": ["Every transition is moved up by 1.04 eV, which makes the least direct gap 4.77 eV, as in HSE06. That is also its band gap.", "The transition across r²SCAN's least direct gap, at K, is forbidden or nearly so: its Kane energy 2|p|²/m is under 0.01 eV. The first transition at that point whose mean Kane energy is 1 eV or more lies 0.86 eV higher.", "Some polarisation reaches 1 per μm at 4.85 eV, and at 5.11 eV all of them do, a spread of 0.26 eV. By axis, it is first reached at 5.11 eV across c and 4.85 eV along c. In between, the strongest absorption falls back to 1.8 per μm, at 4.96 eV.", "Up to 12 eV, the mean ε₂, smoothed by 0.1 eV, has a peak of 7.4 at 7.0 eV.", "Spin–orbit coupling, which is left out, narrows the least direct gap by an estimated 0.13 eV, and may move the onsets by as much.", "The remaining notes are on the crystal's structure and ground state.", "Learned potentials relaxed some other structures of this formula and put them higher, and DFT didn't calculate them, so one may still be lower.", "The ground state's band edges weren't searched for again with spin–orbit coupling, so its gap with that may be too wide."]}, "run_times": {"this_property": ["Our DFT code, HSE06 single point with band energies (54 atoms, 9 k-points, bands at 4 k-points): 6.3 min on 16 vCPUs (AMD EPYC).", "Our DFT code, r²SCAN single point with independent-particle optics (54 atoms, 50 k-points, 445 bands, k·p interpolation between the k-points): 2.2 min on 16 vCPUs (AMD EPYC).", "Our DFT code, r²SCAN single point with independent-particle optics (54 atoms, 50 k-points, 1 k-point for the optics, 168 empty bands): 81 s on 16 vCPUs (AMD EPYC).", "Together these used 2.6 vCPU-hours."]}}